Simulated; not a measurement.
{"formula": "FrMg4P3", "space_group": "P4/mmm", "property": "relaxed structure and formation energy", "method": {"name": "r²SCAN+rVV10", "program": "dft", "known_error": "On compounds with a large volume per atom in our tests, it missed measured formation enthalpies by 0.06 eV per atom and volumes by 1.7% on average."}, "notes": ["A learned potential took the relaxation's first steps, and DFT finished it. No distortion of lower symmetry was looked for, except any that an order of spins or orbitals brings, so the crystal may be unstable against one.", "The values with spin–orbit coupling rest on a further run, with no atom moved. All the others leave it out.", "The hull is built from a list of measured and predicted phases of these elements, in the same method. Most of those were relaxed by a learned potential and then loosely by DFT, which in a few left the potential's cell as it was.", "A label such as P1 counts that element's sites, in the structure's order.", "Our list of phases has no other structure of this formula, so none was compared.", "Nearly all the compounds of Fr from which the hull is built are copies of like elements' compounds, so a missing competing phase is likelier than usual.", "Francium has no stable isotope, so this crystal is radioactive.", "The gap in r²SCAN+rVV10 is typically 20 to 30% too narrow, by our tests."], "structure": {"cell": {"a": 4.366, "c": 10.581}, "sites": [["Fr", "1a", 0, 0, 0], ["Mg", "4i", 0, 0.5, 0.3467], ["P", "1b", 0, 0, 0.5], ["P", "2h", 0.5, 0.5, 0.2288]], "relaxed_in": "r²SCAN+rVV10", "before_relaxation": {"source": "a guess, made by putting other elements into another crystal's structure, with its cell estimated from like compounds, by learned potentials and a fit to DFT's volumes", "space_group": "P4/mmm", "cell": {"a": 4.382, "c": 10.708}, "sites": [["Fr", "1a", 0, 0, 0], ["Mg", "4i", 0, 0.5, 0.3466], ["P", "1b", 0, 0, 0.5], ["P", "2h", 0.5, 0.5, 0.2283]]}}, "values": {"formation_energy_eV_per_atom": -0.799, "energy_above_hull_meV_per_atom": 0, "band_gap_eV": 1.66, "gap_is_direct": false, "least_direct_gap_eV": 1.75, "density_g_per_cm3": 3.4, "volume_Å3_per_atom": 25.21, "magnetic_order": "none", "formation_energy_with_spin_orbit_eV_per_atom": -0.8, "band_gap_with_spin_orbit_eV": 1.64, "least_direct_gap_with_spin_orbit_eV": 1.73, "dimensions_of_bonding": 3, "is_polar": false, "nearest_neighbours_Å": {"Mg–P": 2.51, "Fr–P": 3.92}, "neighbours": {"Fr": "8 P at 3.92 Å [FrP₈ cube]", "Mg": "4 P (2 at 2.51 and 2 at 2.72 Å) [MgP₄ tetrahedron, angles 107 to 120°]", "P1": "8 Mg at 2.72 Å", "P2": "4 Mg at 2.51 Å and 4 Fr at 3.92 Å"}, "shortest_distances_of_other_pairs_Å": {"Mg–Mg": 3.09}, "lowest_mixture_of_other_formulas": [{"formula": "Mg3P2", "space_group": "Ia-3", "share_of_atoms": 0.625, "formation_energy_eV_per_atom": -0.811, "structure_is_from": "the Materials Project"}, {"formula": "FrMgP", "space_group": "P4/nmm", "share_of_atoms": 0.375, "formation_energy_eV_per_atom": -0.769, "structure_is_by_analogy": true}], "energy_above_that_mixture_meV_per_atom": -4}, "notes_on_the_results": {"notes": ["Through its 4 P, Mg shares edges with 5 Mg, and corners with 10 Mg (Mg–P–Mg 107 to 180°). That count leaves out Fr.", "The formation energy is relative to bcc Fr (a calculated form, as the solid has never been made), hcp Mg and black P (measured enthalpies usually start from red P or else from white P, which lies higher).", "The relaxed crystal is itself among the listed phases, one built by analogy with a form of CsZn₄P₃.", "No moments survive from a start with parallel spins.", "The band gap is indirect, from Γ to M. The least direct gap lies at Γ."]}, "run_times": {"relaxation_and_ground_state": ["The learned potential PET-MAD, first guess at the structure, which DFT may not use (8 atoms): 10 s on 4 vCPUs (Intel Xeon).", "r²SCAN+rVV10 single point, 3 runs (8 atoms): from 9 s (32 k-points) to 41 s (64 k-points, spin-polarised) on 4 vCPUs (Intel Xeon), summing to 64 s.", "r²SCAN+rVV10 relaxation (8 atoms, 64 k-points, 5 steps): 60 s on 4 vCPUs (Intel Xeon).", "r²SCAN+rVV10 single point with band energies, 2 runs (8 atoms, 64 k-points): 15 s (bands at 40 k-points) and 18 s (bands at 11 k-points) on 4 vCPUs (Intel Xeon).", "r²SCAN+rVV10+SOC single point with band energies (8 atoms, 32 k-points, bands at 8 k-points): 47 s on 4 vCPUs (Intel Xeon).", "Together these used 14 vCPU-minutes."]}}